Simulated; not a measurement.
{"formula": "ZrPt6Cu", "space_group": "P4/mmm", "property": "relaxed structure and formation energy", "method": {"name": "r²SCAN", "program": "our DFT code", "known_error": "On alloys and other crystals with few anions or none in our tests, it missed measured formation enthalpies by 0.05 eV per atom and volumes by 1.5% on average. Its competing phases and elements may have used any of our builds. Put on one zero, their energies agreed within 0.13 meV per atom in nine of ten, but about one magnetic run in fifty ended in another state."}, "notes": ["A learned potential took the relaxation's first steps, and DFT finished it. No distortion of lower symmetry was looked for, except any that an order of spins or orbitals brings, so the crystal may be unstable against one.", "The values with spin–orbit coupling rest on a further run, with no atom moved. All the others leave it out. In our tests on six compounds, our DFT code and VASP differed by 0.01 eV per atom on average in the coupling's effect on the formation energy.", "The hull is built from a list of measured and predicted phases of these elements, in the same method. Most of those were relaxed by a learned potential and then loosely by DFT, which in a few left the potential's cell as it was.", "In our tests the cohesive energies of 22 transition metals missed by 0.4 eV per atom on average, and a compound carries its elements' errors in proportion.", "The states at the Fermi level are averaged over about 0.1 eV.", "A label such as Pt1 counts that element's sites, in the structure's order.", "The formation energy is relative to ω-Zr (lower in r²SCAN than its usual form), fcc Pt and fcc Cu.", "Our list of phases has no other structure of this formula, so none was compared."], "structure": {"cell": {"a": 3.961, "c": 7.825}, "sites": [["Zr", "1a", 0, 0, 0], ["Pt", "1c", 0.5, 0.5, 0], ["Pt", "1d", 0.5, 0.5, 0.5], ["Pt", "4i", 0, 0.5, 0.2572], ["Cu", "1b", 0, 0, 0.5]], "relaxed_in": "r²SCAN", "before_relaxation": {"source": "a calculated one from the Alexandria database", "space_group": "P4/mmm", "cell": {"a": 4.002, "c": 7.882}, "sites": [["Zr", "1a", 0, 0, 0], ["Pt", "1c", 0.5, 0.5, 0], ["Pt", "1d", 0.5, 0.5, 0.5], ["Pt", "4i", 0, 0.5, 0.2572], ["Cu", "1b", 0, 0, 0.5]]}}, "values": {"formation_energy_eV_per_atom": -0.637, "energy_above_hull_meV_per_atom": 0, "cohesive_energy_eV_per_atom": 6.1, "band_gap_eV": 0.0, "states_at_fermi_level_per_eV_per_atom": 0.89, "unenhanced_sommerfeld_coefficient_mJ_per_K2_per_mol_of_atoms": 2.1, "density_g_per_cm3": 17.92, "volume_Å3_per_atom": 15.35, "magnetic_order": "none", "formation_energy_with_spin_orbit_eV_per_atom": -0.611, "band_gap_with_spin_orbit_eV": 0.0, "states_at_fermi_level_with_spin_orbit_per_eV_per_atom": 0.86, "dimensions_of_bonding": 3, "is_polar": false, "nearest_neighbours_Å": {"Pt–Cu": 2.74, "Pt–Pt": 2.74, "Zr–Pt": 2.8}, "neighbours": {"Zr": "12 Pt (4 at 2.80 and 8 at 2.82 Å) [cuboctahedron]", "Pt1": "4 Zr at 2.80 Å and 8 Pt at 2.82 Å [cuboctahedron]", "Pt2": "8 Pt at 2.74 Å and 4 Cu at 2.80 Å [cuboctahedron]", "Pt3": "8 Pt (2 at 2.74, 4 at 2.80 and 2 at 2.82 Å), 2 Cu at 2.74 Å and 2 Zr at 2.82 Å [cuboctahedron]", "Cu": "12 Pt (8 at 2.74 and 4 at 2.80 Å) [cuboctahedron]"}, "shortest_distances_of_other_pairs_Å": {"Zr–Cu": 3.91, "Zr–Zr": 3.96, "Cu–Cu": 3.96}, "lowest_mixture_of_other_formulas": [{"formula": "Zr2Pt9Cu", "space_group": "P4/mmm", "share_of_atoms": 0.75, "formation_energy_eV_per_atom": -0.793, "structure_is_from": "Alexandria"}, {"formula": "Pt3Cu", "space_group": "Cmmm", "share_of_atoms": 0.25, "formation_energy_eV_per_atom": -0.141, "structure_is_from": "Alexandria"}], "energy_above_that_mixture_meV_per_atom": -7}, "notes_on_the_results": {"notes": ["The relaxed crystal is itself among the listed phases, one from Alexandria.", "No lower state came from starting with parallel or opposed spins."]}, "run_times": {"relaxation_and_ground_state": ["The learned potential PET-MAD, first guess at the structure, which DFT may not use (8 atoms): 13 s on 4 vCPUs (AMD EPYC).", "Our DFT code, r²SCAN single point, 19 runs: from 7 s (8 atoms, 64 k-points, spin-polarised) to 37 s (16 atoms, 196 k-points, spin-polarised, light settings) on 4 vCPUs (AMD EPYC), summing to 4.8 min.", "Our DFT code, r²SCAN relaxation (8 atoms, 294 k-points, 4 steps): 16 s on 4 vCPUs (AMD EPYC).", "Our DFT code, r²SCAN relaxation (8 atoms, 810 k-points, 4 steps): 11 s on 16 vCPUs (AMD EPYC).", "Our DFT code, r²SCAN single point with band energies (8 atoms, 384 k-points, bands at 186 k-points): 17 s on 4 vCPUs (AMD EPYC).", "Our DFT code, r²SCAN single point with density of states (8 atoms, 144 k-points, 1,152-point k-mesh for the density of states): 14 s on 4 vCPUs (AMD EPYC).", "Our DFT code, r²SCAN+SOC single point with density of states (8 atoms, 144 k-points, 1,152-point k-mesh for the density of states): 17 s on 16 vCPUs (AMD EPYC).", "Together these used 31 vCPU-minutes."]}}